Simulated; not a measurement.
{"formula": "Y2Ag3ZnAl4", "space_group": "P-4m2", "property": "optical response and colour of a metal", "method": {"name": "r²SCAN", "program": "dft", "known_error": "In our tests on 21 metals, its reflectance near 633 nm missed the measured one by 4 percentage points in the median, but by 19 to 28 in copper, TiN and AuAl₂, and in an earlier test by 38 in VN."}, "notes": ["The spectrum is that of independent particles, without local fields or spin–orbit coupling. The free electrons' damping isn't calculated, but taken as 0.1 eV. The transitions between bands are smeared by 0.1 eV, and their lifetimes, which would smooth peaks and dips, are left out.", "A reflectance is a flat surface's at normal incidence, and the colour is that of its mirror reflection in daylight. They and ε are means over polarisations. The film is free-standing and has that mean ε, and the sunlight is AM1.5G. The sphere is far smaller than the wavelength, and a value for a range is a mean over photon energy. The dip is the lowest clear local minimum from 390 to 750 nm, and its place is only rough.", "r²SCAN puts the filled d bands of Ag too high, so any transitions from them begin too low, in a true metal by some tenths of an eV.", "The lowest plasmon is taken as the first energy at which ε₁ rises through zero with an ε₂ under 2, or under 5 if that zero is sharp. The strongest peak of energy loss can lie far higher. Over 8 eV ε₁ often grazes zero, so the plasmon can be many eV wide, and another zero could have counted. Its energy hasn't been tested against measurement."], "structure": {"cell": {"a": 4.248, "c": 10.803}, "sites": [["Y", "2g", 0, 0.5, 0.246], ["Ag", "1a", 0, 0, 0], ["Ag", "2g", 0, 0.5, 0.6374], ["Zn", "1b", 0.5, 0.5, 0], ["Al", "1c", 0.5, 0.5, 0.5], ["Al", "1d", 0, 0, 0.5], ["Al", "2g", 0, 0.5, 0.8666]], "relaxed_in": "r²SCAN", "starting_structure": "a calculated one from the Alexandria database"}, "values": {"unscreened_plasma_energy_of_free_electrons_eV": 5.43, "least_unscreened_plasma_energy_over_polarisations_eV": 5.1, "polarisation_of_plasmon_and_onset": "none, as they are those of the mean ε", "lowest_plasmon_eV": 12.64, "interband_onset_eV": null, "reflectance_percent": {"450 nm": 49, "550 nm": 42, "633 nm": 42, "650 nm": 45}, "permittivity_at_633_nm": {"ε1": -0.6, "ε2": 9.2}, "dip_in_reflectance": {"wavelength_nm": 610, "reflectance_percent": 42}, "interband_ε2": {"0.5 eV": 47, "0.75 eV": 32, "1 eV": 25, "1.25 eV": 21, "1.5 eV": 14, "2 eV": 9.4, "3 eV": 12, "5 eV": 6.3}, "plasmonic_quality_−ε1/ε2_at_633_nm": 0.07, "colour_CIELAB": {"L*": 72, "a*": 2, "b*": -6, "C*": 6}, "sunlight_absorbed_by_an_opaque_piece_percent": 38, "daylight_through_a_10_nm_film_percent": 36, "width_of_hyperbolic_range_eV": 0.0, "absorption_of_a_small_sphere_in_water_um2_per_um3": {"400 to 700 nm": 20, "700 to 1350 nm": 6.3}, "mean_interband_ε2_from_800_to_2500_nm": 26}, "ground_state": {"method": "r²SCAN", "program": "dft", "energy_above_hull_meV_per_atom": 52, "magnetic_order": "none"}, "notes_on_the_results": {"notes": ["The free electrons' plasma energy is 5.43 eV (5.6 across c and 5.1 along c). The mean ε₁ first rises through zero at 1.99 eV, but with an ε₂ of 9.6 that is too damped to count as a plasmon. The lowest zero that is sharp, or has little loss, is the plasmon at 12.64 eV.", "Up to 8 eV, the mean ε₂ of the transitions between bands has a local peak of 15 at 2.6 eV. It is already over 1 at 0.3 eV, the lowest energy that is looked at, so no onset is given. A clear window, in which it stays under 1 just above the plasmon, is looked for only where the plasmon lies under 5 eV.", "At 633 nm, depending on the polarisation, it reflects 41% across c and 44% along c, a contrast of 3 points.", "Between 0.5 and 5 eV, a small sphere of it in water absorbs with its most prominent peak at 1.84 eV, where its cross-section for each volume is 24 μm² per μm³ and ε is −3.6 + 8.1i for the polarisation that absorbs most. By 5 eV that cross-section has risen further, to 81. The sphere's plasmon needs ε₁ near −3.5 and a small ε₂.", "From 2.59 eV to 3.03 eV, ε₁ is negative for one polarisation and positive for another, and that is the widest of several such stretches. But to count as hyperbolic it has to be larger in size than ε₂ in both, and no such range is 0.05 eV wide. Within that stretch it comes nearest at 2.72 eV, where ε is −2.2 + 14i across c and 2.1 + 14i along c."]}, "run_times": {"this_property": ["r²SCAN single point with independent-particle optics (10 atoms, 294 k-points, 147-point k-mesh for the optics, 121 bands, k·p interpolation between the k-points): 78 s on 4 vCPUs (AMD EPYC)."]}}